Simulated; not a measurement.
{"fragment": "SiHI", "formula": "SiHI", "face": "Mo₃Si(110)", "about": "Part of a network of reactions for the thermal atomic layer deposition of Mo3Si on itself. The slab was cut from the crystal at rev-vdW-DF2's lattice (a = 4.891 Å), and is 6.7 Å thick, with its lowest 44% of atoms held and Si outermost. In rev-vdW-DF2 it had the lowest surface energy of 15 endings of 5 low-index faces that aren't polar, each in its smallest cell, at chemical potentials midway between those of the film's equilibria with its two neighbouring solids. In rev-vdW-DF2's tests of this slab with Cl, CO and an adatom, a finer k-mesh than the energies' moved an energy of adsorption by up to 0.008 eV (0.5%), a wider cell (where the site was the same) by 0.005 eV (0.3%), and more held layers by 0.05 eV (3.1%), where the percentages are of those energies' mean size.", "method": "Plane-wave PAW DFT. rev-vdW-DF2 made the structures and vibrations, from starts that learned potentials proposed, and r²SCAN+rVV10, optB88-vdW and RPBE are single points on those structures. optB88-vdW is close kin to rev-vdW-DF2, so their agreement shows little, and RPBE has no dispersion, so it binds large fragments too weakly. A star marks what is adsorbed. Each fragment is alone in its cell on a clean face, where a film that grows is crowded and rough. Energies are electronic, with no zero-point energy unless they say so. The slab is Mo48Si24, with its lowest 32 atoms held, in a cell of 1.35 nm² by 25 Å, with a dipole correction. Its k-mesh is 2×2 shifted for structures and 3×3 shifted for energies, which are extrapolated from a Gaussian smearing of 0.2 eV. Each energy had a search for lower electronic states. rev-vdW-DF2's also tested for a magnet, and the other methods have spin only where it found one. Free molecules and solids were relaxed in rev-vdW-DF2 too, in cells and meshes of their own, and each method has one cutoff for them and the slab. Atoms count as bonded within 1.22 times the sum of their covalent radii plus 0.1 Å, and hollows of different stacking aren't told apart. Wavenumbers are with the slab held still, so by the reduced mass the stretch of a bond to one of its atoms is too low, by up to about half where that atom is much the lighter.", "search": "The learned potential PET-MAD relaxed 40 starts, which were made by docking it at random sites. It then tried 16 changes to the lowest. Another learned potential relaxed 96 more starts. DFT relaxed 5 of the proposed structures.", "known_errors": ["Against 9 binding energies of H, O and small molecules on Ru, Rh and Ir, derived from measurements, the mean absolute error was 0.33 eV (29% of the mean size) in rev-vdW-DF2, 0.49 (43%) in r²SCAN+rVV10, 0.33 (29%) in optB88-vdW and 0.29 (25%) in RPBE. In rev-vdW-DF2, all of them were too strong. RPBE's error is mostly that of NH₃ and two alkanes, which it binds too weakly or not at all. In rev-vdW-DF2, 7 differences between them of over 0.2 eV (0.61 on average) were 25% off, and 100% had the right sign. So rev-vdW-DF2 missed our pass mark (0.2 eV and 25%, with differences under 50% off and 85% right in sign). Trends between faces are barely tested. No measured case had a halogen, a precursor or a large ligand, or was on Mo or a compound.", "A random 75 early fragments were searched again, about three times as hard and from another seed. In rev-vdW-DF2 that found a state over 0.1 eV lower (3% of a mean formation energy) in 6 of them, by at most 0.8 eV. The larger ones among them had had about 50 to 65 starts on PET-MAD, where later ones have 112."], "first_starts_that_became_something_else_on_PET-MAD": {"SiH* + I*": 15, "H* + I* + Si*": 2}, "formation_energy_eV": {"reaction": "SiH4(g) + HI(g) → SiHI* + 2 H2(g)", "rev-vdW-DF2": -1.93, "r²SCAN+rVV10": -1.92, "optB88-vdW": -1.87, "RPBE": -1.19, "range": "0.74 eV, 43% of their mean size (0.06 eV without RPBE)", "signs": "agree"}, "in_rev-vdW-DF2": {"bonded": "Si to 1 Mo and 1 Si; I to 1 Mo", "bonds_to_the_slab_Å": {"Si1–Si(s)": [2.37], "Si1–Mo(s)": [2.46], "I3–Mo(s)": [2.98]}, "own_bonds_Å": {"Si1–H2": 1.5, "Si1–I3": 2.65}, "bader_charge_e": -0.17, "bader_charges_e": {"Si1": 0.85, "H2": -0.61, "I3": -0.4}, "work_function_eV": {"clean": 4.7, "with_it": 4.67}, "d_band_centre_of_the_bonded_atoms_when_clean_eV": -0.28, "largest_move_of_a_slab_atom_Å": 0.13, "wavenumbers_cm-1": "43 52 82 184 231 320 443 635 2091", "poses_and_their_eV_above_it_on_the_structures_mesh": [["Si to 1 Mo and 1 Si; I to 1 Mo", 0.0], ["Si to 2 Mo and 2 Si; H to 1 Mo", 0.07], ["Si to 1 Mo and 1 Si; I to 1 Mo", 0.18], ["Si to 3 Mo and 2 Si; H to 1 Mo", 0.37]], "structure_Å": "Si1 0.00 0.00 1.67; H2 -0.81 0.34 2.88; I3 1.32 -2.14 2.49; Mo(s) 0.72 0.90 -0.50; Si(s) -0.96 -1.36 -0.02; Mo(s) 1.52 -2.18 -0.49"}, "run_times": ["a search for a fragment's poses with the learned potential PET-MAD (75 atoms): 210 s on 16 vCPUs (AMD EPYC).", "relaxations with a learned potential, and not DFT (75 atoms): 14 s on one shared H100.", "rev-vdW-DF2 relaxation of a slab, 6 runs (72 to 75 atoms): 31 to 137 s each on 16 vCPUs (AMD EPYC).", "rev-vdW-DF2 single point on a slab, with a search for lower electronic states, 4 runs (72 to 75 atoms): 15 to 514 s each on 16 vCPUs (AMD EPYC).", "r²SCAN+rVV10 single point on a slab, with a search for lower electronic states, 2 runs (72 to 75 atoms): 108 to 140 s each on 16 vCPUs (AMD EPYC).", "optB88-vdW single point on a slab, with a search for lower electronic states, 2 runs (72 to 75 atoms): 43 to 78 s each on 16 vCPUs (AMD EPYC).", "RPBE single point on a slab, with a search for lower electronic states, 2 runs (72 to 75 atoms): 35 to 64 s each on 16 vCPUs (AMD EPYC).", "rev-vdW-DF2 force constants of an adsorbate by finite differences in the DFT code (75 atoms): 359 s on 16 vCPUs (AMD EPYC)."]}